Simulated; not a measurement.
{"formula": "ScTaRh2", "space_group": "P4/mmm", "property": "plasma frequency and Fermi velocity", "method": {"name": "r²SCAN", "program": "The DFT code and BoltzTraP2 26.3.1", "known_error": "In our tests on 28 metals, its plasma frequencies missed the measured ones by 13% in the median and were mostly too high, most of all in the magnets Fe and FeSn, at 1.7 and 2.6 times the measured."}, "notes": ["BoltzTraP2 interpolated the bands from 1792 irreducible k-points. The sums over the Fermi surface are at 300 K, without spin–orbit coupling. The plasma frequency is Drude's, unscreened. All electrons are taken to have one mean free path λ, which isn't calculated. Correlations that make electrons heavier are left out."], "structure": {"cell": {"a": 3.02, "c": 7.064}, "sites": [["Sc", "1a", 0, 0, 0], ["Ta", "1b", 0, 0, 0.5], ["Rh", "2h", 0.5, 0.5, 0.2534]], "relaxed_in": "r²SCAN", "starting_structure": "a calculated one from the Alexandria database"}, "values": {"plasma_frequency_eV": 5.5, "rms_fermi_velocity_1e5_m_per_s": 4.8, "resistivity_times_mean_free_path_1e-16_ohm_m2": 8.46, "lowest_plasma_frequency_eV": 5.0, "highest_plasma_frequency_eV": 6.39, "resistivity_times_mean_free_path_along_best_axis_1e-16_ohm_m2": 7.05, "resistivity_times_mean_free_path_along_worst_axis_1e-16_ohm_m2": 9.39}, "ground_state": {"method": "r²SCAN", "program": "dft", "energy_above_hull_meV_per_atom": 90, "magnetic_order": "none"}, "notes_on_the_results": {"notes": ["The plasma frequency is 5.00 eV in the ab plane and 6.39 along c, with a root mean square of 5.50. On their own k-mesh, these sums have 0.81 states per eV and atom at the Fermi level.", "The resistivity times λ is 9.39 × 10⁻¹⁶ Ω m² in the ab plane and 7.05 along c, with a harmonic mean of 8.46."]}, "run_times": {"this_property": ["r²SCAN single point with band energies, 6 runs (4 atoms, 648 k-points): from 8 s (bands at 126 k-points) to 12 s (bands at 320 k-points) on 4 vCPUs (AMD EPYC), summing to 65 s.", "r²SCAN single point with band energies (4 atoms, 648 k-points, bands at 1,792 k-points): 7 s on 16 vCPUs (AMD EPYC).", "BoltzTraP2, band interpolation and Boltzmann transport, 4 runs (4 atoms, 5 bands): from 8 s (126 irreducible k-points) to 33 s (1,792 irreducible k-points) on 4 vCPUs (Intel Xeon), summing to 61 s.", "Together these used 10 vCPU-minutes."]}}